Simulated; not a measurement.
{"formula": "Sr2Pd3Ge4Si", "space_group": "P-4m2", "property": "plasma frequency and Fermi velocity", "method": {"name": "r²SCAN", "program": "The DFT code and BoltzTraP2 26.3.1", "known_error": "In our tests on 28 metals, its plasma frequencies missed the measured ones by 13% in the median and were mostly too high, most of all in the magnets Fe and FeSn, at 1.7 and 2.6 times the measured."}, "notes": ["BoltzTraP2 interpolated the bands from 252 irreducible k-points. The sums over the Fermi surface are at 300 K, without spin–orbit coupling. The plasma frequency is Drude's, unscreened. All electrons are taken to have one mean free path λ, which isn't calculated. Correlations that make electrons heavier are left out."], "values": {"plasma_frequency_eV": 4.3, "rms_fermi_velocity_1e5_m_per_s": 6.18, "resistivity_times_mean_free_path_1e-16_ohm_m2": 17.6, "lowest_plasma_frequency_eV": 2.24, "highest_plasma_frequency_eV": 5.03, "resistivity_times_mean_free_path_along_best_axis_1e-16_ohm_m2": 13.1, "resistivity_times_mean_free_path_along_worst_axis_1e-16_ohm_m2": 54.8}, "structure": {"cell": {"a": 4.32, "c": 10.599}, "sites": [["Sr", "2g", 0, 0.5, 0.2526], ["Pd", "1a", 0, 0, 0], ["Pd", "2g", 0, 0.5, 0.6272], ["Ge", "1c", 0.5, 0.5, 0.5], ["Ge", "1d", 0, 0, 0.5], ["Ge", "2g", 0, 0.5, 0.8641], ["Si", "1b", 0.5, 0.5, 0]], "relaxed_in": "r²SCAN", "starting_structure": "a calculated one from the Alexandria database"}, "ground_state": {"method": "r²SCAN", "program": "dft", "energy_above_hull_meV_per_atom": 79, "magnetic_order": "none"}, "notes_on_the_results": {"notes": ["The plasma frequency is 5.03 eV in the ab plane and 2.24 along c, with a root mean square of 4.30. On their own k-mesh, these sums have 0.37 states per eV and atom at the Fermi level.", "The resistivity times λ is 13.1 × 10⁻¹⁶ Ω m² in the ab plane and 54.8 along c, with a harmonic mean of 17.6."]}, "run_times": {"this_property": ["r²SCAN single point with band energies (10 atoms, 256 k-points, bands at 50 k-points): 18 s on 4 vCPUs (AMD EPYC).", "r²SCAN single point with band energies, 4 runs (10 atoms, 256 k-points): from 14 s (bands at 252 k-points) to 30 s (bands at 320 k-points) on 16 vCPUs (AMD EPYC), summing to 84 s.", "BoltzTraP2, band interpolation and Boltzmann transport, 3 runs (10 atoms, 5 bands): from 4 s (50 irreducible k-points) to 4 s (252 irreducible k-points) on 4 vCPUs (AMD EPYC), summing to 12 s.", "Together these used 24 vCPU-minutes."]}}